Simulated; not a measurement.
{"guest": "Zr", "face": "Ni(100)", "about": "Zr in place of Ni, from the face inwards. That bears on whether it gathers at the face of a growing film of Ni, or is buried in it.", "method": "Plane-wave PAW DFT in VASP 6.6.1, with its usual datasets at 450 eV. rev-vdW-DF2 made the structures, from the proposals of the learned potential PET-MAD. RPBE, BEEF-vdW and r²SCAN+rVV10 are single points on those, with all lengths scaled to each one's own lattice. The face is an ideal one, in a small cell with no other defect, and energies are electronic unless they say otherwise. The slab is Ni63, 10.4 Å thick with its lowest 18 atoms held, in a cell of 0.55 nm² by 24 Å. Its k-mesh is 3×3 for structures and 5×5 for energies, which are extrapolated from a Gaussian smearing of 0.2 eV, and have a dipole correction. The slab is a ferromagnet in every run, and rev-vdW-DF2's nonlocal term has its form for spin. Against rev-vdW-DF2's, lengths are +1.8% in RPBE, +1.2% in BEEF-vdW, -0.6% in r²SCAN+rVV10. The guest is counted from solid Zr, and the atom that it replaces from ferromagnetic solid Ni.", "search": "One Ni atom was replaced in each of 4 of its planes. At each site, PET-MAD relaxed 32 starts up to 1.5 Å off the site, and DFT the lowest one or two that stayed within 2.4 Å of it and left the other atoms on theirs. Any structure in which whole planes of the film had slid was set aside, even if lower, since these values are for the unfaulted film. The guest may be lower between the atoms, on top of the face, or where a neighbour has filled the site, none of which is sought here, and nor is any barrier.", "known_errors": ["Our check against measurements, mostly quoted ones, had only lone atoms in pure metals, with no halogen and only two on a lattice site. It added the interstitials' zero-point energies. For the deepest H's energy against the enthalpy of solution in the bulk, in 14 cases (H), rev-vdW-DF2 was off by a mean 0.11 eV (24% of their mean size), and by 21% in the changes between them, which met our mark. The first figure is 42% in RPBE, 52% in BEEF-vdW and 23% in r²SCAN+rVV10. For the face's state against the deepest, beside the enthalpy of segregation, in 15 cases (C, S, Si and H), rev-vdW-DF2 was off by a mean 0.29 eV (23% of their mean size), and by 56% in the changes between them, which missed our mark. The first figure is 25% in RPBE, 25% in BEEF-vdW and 30% in r²SCAN+rVV10. Those on a lattice site were off by 0.70 eV (50%) and 0.75 eV (79%), against measurements that we had marked beforehand as weak.", "In random samples, the differences between a case's states and tops moved by a mean 0.01 eV (1% of their mean size) and at most 0.10 eV, in 174 cases, with two more k-points each way in rev-vdW-DF2. Lone atoms' formation energies then moved by a mean 0.01 eV (1% of their mean size) and at most 0.14 eV, in 171 cases. The Bader charges' grid wasn't tested.", "Our DFT code, a second code with its own datasets, differed on the energies between states and tops by a mean 0.02 eV (1% of their mean size) and at most 0.14 eV, in 122 cases, and in r²SCAN+rVV10 by a mean 0.02 eV (1% of their mean size) and at most 0.15 eV, in 122 cases. It didn't repeat the formation energies.", "On lattice sites, a larger slab moved those differences in rev-vdW-DF2 by a mean 0.11 eV (13% of their mean size) and at most 0.53 eV, in 18 cases, and the formation energies by a mean 0.09 eV (5% of their mean size) and at most 0.59 eV, in 20 cases.", "Between the atoms, a larger slab moved those differences in rev-vdW-DF2 by a mean 0.08 eV (4% of their mean size) and at most 0.37 eV, in 9 cases, and the formation energies by a mean 0.05 eV (4% of their mean size) and at most 0.20 eV, in 9 cases.", "With three times the starts, on the same potential, 1 of 119 states and 1 of 15 tops were new or over 0.05 eV lower."], "sites": [{"site_under_the_outermost_atoms_Å": 0.0, "the_guest_lies": "in the site", "formation_energy_eV": {"rev-vdW-DF2": -1.94, "RPBE": -1.65, "BEEF-vdW": -1.67, "r²SCAN+rVV10": -1.83, "range": "0.29 eV, 16% of their mean size", "signs": "agree"}, "energy_over_that_at_5.2_Å_eV": {"rev-vdW-DF2": -0.98, "RPBE": -0.77, "BEEF-vdW": -0.74, "r²SCAN+rVV10": -1.32, "range": "0.58 eV, 61% of their mean size", "signs": "agree"}, "in_rev-vdW-DF2": {"move_off_the_site_Å": 0.41, "height_over_the_clean_face's_outermost_atoms_Å": 0.41, "nearest_neighbours_Å": {"Ni": [2.53, 2.54, 2.54, 2.54, 2.72, 2.72, 2.72, 2.72]}, "bader_charge_e": 1.37, "largest_move_of_a_film_atom_Å": 0.04, "change_of_the_cell's_moment_μB": -3.6, "it_and_its_neighbours_Å": "Zr 0.00 0.00 0.41; Ni -2.50 0.00 0.00; Ni 0.00 -2.50 0.00; Ni 0.00 2.50 0.00; Ni 2.50 0.00 0.00; Ni -1.23 -1.23 -1.68; Ni -1.23 1.23 -1.68; Ni 1.23 -1.23 -1.68; Ni 1.23 1.23 -1.68"}}, {"site_under_the_outermost_atoms_Å": 1.7, "the_guest_lies": "in the site", "formation_energy_eV": {"rev-vdW-DF2": -1.15, "RPBE": -1.06, "BEEF-vdW": -1.12, "r²SCAN+rVV10": -0.7, "range": "0.45 eV, 45% of their mean size", "signs": "agree"}, "energy_over_that_at_5.2_Å_eV": {"rev-vdW-DF2": -0.19, "RPBE": -0.18, "BEEF-vdW": -0.19, "r²SCAN+rVV10": -0.19, "range": "0.01 eV, 5% of their mean size", "signs": "agree"}, "in_rev-vdW-DF2": {"move_off_the_site_Å": 0.14, "height_over_the_clean_face's_outermost_atoms_Å": -1.55, "nearest_neighbours_Å": {"Ni": [2.51, 2.51, 2.51, 2.51, 2.53, 2.53, 2.53, 2.54, 2.62, 2.62, 2.62, 2.62]}, "bader_charge_e": 1.39, "largest_move_of_a_film_atom_Å": 0.22, "change_of_the_cell's_moment_μB": -3.7, "it_and_its_neighbours_Å": "Zr 0.00 0.00 -1.55; Ni -2.51 0.00 -1.65; Ni 0.00 -2.51 -1.65; Ni 2.51 0.00 -1.65; Ni 0.00 2.51 -1.65; Ni 1.30 1.30 0.20; Ni 1.30 -1.30 0.20; Ni -1.30 1.30 0.20; Ni -1.30 -1.30 0.20; Ni -1.26 -1.26 -3.47; Ni -1.26 1.26 -3.47; Ni 1.26 -1.26 -3.47; Ni 1.26 1.26 -3.47"}}, {"site_under_the_outermost_atoms_Å": 3.4, "the_guest_lies": "in the site", "formation_energy_eV": {"rev-vdW-DF2": -0.97, "RPBE": -0.88, "BEEF-vdW": -0.93, "r²SCAN+rVV10": -0.46, "range": "0.51 eV, 63% of their mean size", "signs": "agree"}, "energy_over_that_at_5.2_Å_eV": {"rev-vdW-DF2": 0.0, "RPBE": 0.0, "BEEF-vdW": 0.0, "r²SCAN+rVV10": 0.04, "range": "0.04 eV, of values near zero", "signs": "too near zero to tell"}, "in_rev-vdW-DF2": {"move_off_the_site_Å": 0.06, "height_over_the_clean_face's_outermost_atoms_Å": -3.39, "nearest_neighbours_Å": {"Ni": [2.51, 2.51, 2.51, 2.51, 2.57, 2.57, 2.57, 2.57, 2.58, 2.58, 2.58, 2.58]}, "bader_charge_e": 1.39, "largest_move_of_a_film_atom_Å": 0.16, "change_of_the_cell's_moment_μB": -3.8, "it_and_its_neighbours_Å": "Zr 0.00 0.00 -3.39; Ni -2.51 0.00 -3.39; Ni 0.00 -2.51 -3.39; Ni 0.00 2.51 -3.39; Ni 2.51 0.00 -3.39; Ni -1.27 -1.27 -5.22; Ni -1.27 1.27 -5.22; Ni 1.27 -1.27 -5.22; Ni 1.27 1.27 -5.22; Ni -1.27 1.27 -1.54; Ni -1.27 -1.27 -1.54; Ni 1.27 -1.27 -1.54; Ni 1.27 1.27 -1.54"}}, {"site_under_the_outermost_atoms_Å": 5.2, "the_guest_lies": "in the site", "formation_energy_eV": {"rev-vdW-DF2": -0.97, "RPBE": -0.88, "BEEF-vdW": -0.93, "r²SCAN+rVV10": -0.5, "range": "0.47 eV, 57% of their mean size", "signs": "agree"}, "in_rev-vdW-DF2": {"move_off_the_site_Å": 0.09, "height_over_the_clean_face's_outermost_atoms_Å": -5.11, "nearest_neighbours_Å": {"Ni": [2.51, 2.51, 2.51, 2.51, 2.57, 2.57, 2.57, 2.57, 2.57, 2.57, 2.57, 2.57]}, "bader_charge_e": 1.39, "largest_move_of_a_film_atom_Å": 0.18, "change_of_the_cell's_moment_μB": -3.8, "it_and_its_neighbours_Å": "Zr 0.00 0.00 -5.11; Ni 0.00 -2.51 -5.13; Ni 2.51 0.00 -5.13; Ni -2.51 0.00 -5.13; Ni 0.00 2.51 -5.13; Ni -1.28 -1.28 -3.29; Ni 1.28 -1.28 -3.29; Ni 1.28 1.28 -3.29; Ni -1.28 1.28 -3.29; Ni 1.27 -1.26 -6.96; Ni -1.27 -1.26 -6.96; Ni 1.27 1.27 -6.96; Ni -1.27 1.27 -6.96"}}], "run_times": ["rev-vdW-DF2 single points on a crystal at several volumes in VASP, 2 runs (1 to 2 atoms): 289 to 356 s each on 16 vCPUs (AMD EPYC, Intel Xeon).", "RPBE single points on a crystal at several volumes in VASP, 2 runs (1 to 2 atoms): 41 to 52 s each on 16 vCPUs (AMD EPYC, Intel Xeon).", "BEEF-vdW single points on a crystal at several volumes in VASP, 2 runs (1 to 2 atoms): 356 to 380 s each on 16 vCPUs (AMD EPYC, Intel Xeon).", "r²SCAN+rVV10 single points on a crystal at several volumes in VASP, 2 runs (1 to 2 atoms): 106 to 272 s each on 16 vCPUs (AMD EPYC).", "a search with the learned potential PET-MAD, 5 runs (63 atoms): 40 to 71 s each on 16 vCPUs (AMD EPYC, Intel Xeon).", "rev-vdW-DF2 relaxation of a slab in VASP, with the learned potential PET-MAD choosing the steps, 7 runs (63 atoms): 2,123 to 5,640 s each on 16 vCPUs (AMD EPYC, Intel Xeon).", "rev-vdW-DF2 single point on a slab in VASP, with Bader's charges by critic2, 6 runs (63 atoms): 2,353 to 5,267 s each on 16 vCPUs (AMD EPYC, Intel Xeon).", "RPBE, BEEF-vdW and r²SCAN+rVV10 single points on a slab in VASP, 5 runs (63 atoms): 11,956 to 19,477 s each on 16 vCPUs (AMD EPYC, Intel Xeon)."]}